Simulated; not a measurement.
{"formula": "TbPd2Si2", "space_group": "I4/mmm", "property": "surface energy and work function", "of": {"face": "(1 0 1)", "termination": "half a plane of Tb, with Pd at 0.96 Å beneath it as cut"}, "method": {"name": "r²SCAN on a slab", "program": "our DFT code", "known_error": "In our r²SCAN tests, work functions were 0.2 eV too low on average and up to 0.7 (37 faces of 16 crystals), and five elements' mean surface energies within 21% of measurement; compounds' are untested."}, "notes": ["The surface stress is rough: in our test on one face of a metal, it went from 0.8 to 1.9 N/m with the mesh and the thickness.", "The cut leaves half of one plane on each side, and a face that ends in a whole plane can have very different values.", "The cut breaks 18.0 Tb–Pd (3.23 Å), 18.0 Tb–Si (3.15 Å), 9.0 Pd–Pd (2.93 Å) and 9.0 Pd–Si (2.45 Å) bonds per nm², for the two new faces together.", "The slab is bare and stoichiometric. A learned potential (PET-OMat) chose its cut and starting positions, from which r²SCAN relaxed it. A reconstruction may have been missed, and no other thickness was tried.", "The remaining notes are on the crystal's structure and ground state.", "Tb is calculated as trivalent, with its 4f electrons held in the core, so their moment and levels are left out. Its PAW file is pslibrary's, regenerated with an added f projector that was set by agreement with VASP."], "structure": {"cell": {"a": 4.141, "c": 9.904}, "sites": [["Tb", "2a", 0, 0, 0], ["Pd", "4d", 0, 0.5, 0.25], ["Si", "4e", 0, 0, 0.3827]], "relaxed_in": "r²SCAN", "starting_structure": "a measured one from the Crystallography Open Database", "slab": {"atoms": 40, "thickness_A": 15.3, "surface_cell": {"a": 4.14, "b": 10.74, "gamma": 90.0}}}, "values": {"surface_energy_J_per_m2": 1.67, "work_function_eV": 3.44, "tensile_surface_stress_averaged_over_directions_N_per_m": 0.8, "outer_atoms_move_out_from_slab_middle_A": {"Tb": -0.35}}, "ground_state": {"method": "r²SCAN", "program": "our DFT code", "energy_above_hull_meV_per_atom": 0, "magnetic_order_without_4f_moments": "none"}, "notes_on_the_results": {"notes": ["Another cut of this face gives 1.67 J/m², as the mean of its two sides."]}, "run_times": {"this_property": ["The learned potential PET-OMat, first guess at the structure, which DFT may not use (5 atoms): 8 s on 4 vCPUs (Intel Xeon).", "The learned potential PET-OMat, screening and relaxations of candidate slabs, 4 runs (at most 112 atoms): from 30 s (1 face) to 2.4 min (12 faces) on 16 vCPUs (AMD EPYC), summing to 4.4 min.", "Our DFT code, r²SCAN relaxation in a fixed cell, 6 runs (cell with vacuum): from 17 s (15 atoms, 81 k-points, 5 steps) to 56 s (30 atoms, 45 k-points, 6 steps) on 16 vCPUs (AMD EPYC), summing to 4.5 min.", "Our DFT code, r²SCAN single point, 8 runs: from 20 s (10 atoms, 1,400 k-points) to 91 s (30 atoms, 98 k-points, cell with vacuum) on 16 vCPUs (AMD EPYC), summing to 7.1 min.", "Our DFT code, r²SCAN single point, 4 runs: from 16 s (5 atoms, 14×14×14 k-mesh) to 61 s (5 atoms, 2,548 k-points) on 4 vCPUs (AMD EPYC), summing to 2.7 min.", "Together these used 4.5 vCPU-hours.", "These runs were for 6 cuts of its faces together."]}}